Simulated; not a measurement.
{"formula": "Sc2GaTe", "space_group": "Cmcm", "property": "orbital make-up of the electronic states", "method": {"name": "r²SCAN, with Löwdin's projections of the states", "program": "our DFT code", "known_error": "In our tests on 61 crystals, our DFT code and VASP agreed within 0.05 eV on a centre and 1 point on a share nine times in ten, but another choice of orbitals often changes a share by 10 to 60% of itself, and typically moves a centre by 0.1 eV, or by 0.3 for an early metal's d and 0.7 for a metal's p."}, "notes": ["Our DFT code projects the states on free atoms' orbitals, made orthogonal by Löwdin's method, and our own script averages over energy, so counts and shares are approximate.", "A shell's centre is the mean energy of the middle 80% of its filled states, over all its element's atoms, and its marks are the means around their 10% and 90% points. Its count includes its share of the bonds, so a formally empty shell has one too.", "Energies are from the Fermi level, and states are counted down to −17 eV. A shell may have gaps between its marks, so its centre is a mean and needn't be a level. Weight in a distant band can pull a mark far out, and the centre too.", "Densities of states are of both spins, and are converged to about 5%, except beside narrow peaks and in dips. Those at the Fermi level are averaged over about 0.1 eV, so beside a steep edge they take in its tail.", "The rest of the states lies in shells that aren't named, such as most elements' outer s, or in no orbital, as between the atoms. Most metals' empty p shells aren't projected on, so their neighbours' counts and shares take in part of that weight.", "The d shell of Sc is wide enough to take in part of the neighbours' states, so its weight in the filled states and at the Fermi level can be too high.", "These states are calculated without spin–orbit coupling, which would split Te 5p."], "values": {"filled_shells": {"Sc 3d": {"electrons_per_atom": 1.8, "centre_eV": -1.92, "lower_mark_eV": -5.9, "upper_mark_eV": -0.2}, "Ga 4s": {"electrons_per_atom": 1.2, "centre_eV": -6.38, "lower_mark_eV": -8.5, "upper_mark_eV": -3.3}, "Ga 4p": {"electrons_per_atom": 2.6, "centre_eV": -2.19, "lower_mark_eV": -6.0, "upper_mark_eV": -0.6}, "Te 5s": {"electrons_per_atom": 1.7, "centre_eV": -12.38, "lower_mark_eV": -13.0, "upper_mark_eV": -11.0}, "Te 5p": {"electrons_per_atom": 4.7, "centre_eV": -4.02, "lower_mark_eV": -5.6, "upper_mark_eV": -2.5}}, "states_at_the_fermi_level_per_eV_per_atom": 0.69, "mean_states_per_eV_per_atom_in_ranges_from_the_fermi_level": {"−1.5 to 0 eV": 0.55, "−0.3 to 0 eV": 0.72, "0 to 0.3 eV": 0.56, "0 to 1.5 eV": 0.79}, "shares_at_the_fermi_level_percent": {"Sc 3d": 82, "Ga 4p": 9, "Te 5p": 3, "Ga 4s": 1, "the rest": 6}, "states_at_the_fermi_level_per_eV_per_atom_of_its_element": {"Sc 3d": 1.12, "Ga 4s": 0.016, "Ga 4p": 0.26, "Te 5s": 0.004, "Te 5p": 0.076}}, "structure": {"cell": {"a": 4.094, "b": 22.299, "c": 3.96}, "sites": [["Sc", "4c", 0, 0.0596, 0.25], ["Sc", "4c", 0, 0.338, 0.25], ["Ga", "4c", 0, 0.4616, 0.25], ["Te", "4c", 0, 0.1918, 0.25]], "relaxed_in": "r²SCAN", "starting_structure": "a calculated one from the Alexandria database"}, "ground_state": {"method": "r²SCAN", "program": "our DFT code", "energy_above_hull_meV_per_atom": 3, "magnetic_order": "none"}, "notes_on_the_results": {"notes": ["Within 1.5 eV of the Fermi level the density of states, per eV and atom and averaged over about 0.1 eV, is highest (1.32) at the upper end of that range. Within 1.5 eV of the Fermi level it is lowest (0.37) at −0.80 eV."]}, "run_times": {"this_property": ["Our DFT code, r²SCAN single point with density of states (8 atoms, 9×9×9 k-mesh, 4,352-point k-mesh for the density of states): 43 s on 16 vCPUs (AMD EPYC)."]}}